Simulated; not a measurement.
{"series": "Capture at the levels of Ir_Si in β-Si₃N₄", "what_changes": "the charge", "about": "These values are gathered from the members' own records, and the series may have further members that aren't given here. A pair of members is compared in the methods that have both. The methods disagree on it if two put it in opposite orders, each by more than any stated margin, and it's otherwise too close to tell if one is within that margin. Signs are counted likewise. A percentage is null where the mean size is within the margin. Agreement between methods doesn't show that they're right.", "quantities": [{"quantity": "the level above the valence band, in eV"}, {"quantity": "the mean of the two charges' relaxation energies, in eV", "methods_and_checks": ["DFT, in supercells of 120 to 224 sites, with the screened hybrid HSE06, r²SCAN with 1/ε∞ of exact exchange (DD-r²SCAN), the middle-range hybrid HISS and plain r²SCAN. Each has its own band edges and its own curves, along the line between the two charges' minima. A small v is a vacancy. These missed their lab check: 20 in HSE06, mostly in GaN, were too large by 0.17 eV on average (53% of their mean), as an offset and not a factor, though changes within a host were good to 28%."], "members": [{"member": "(+1/0)", "HSE06": 0.75, "DD-r²SCAN": 0.79, "HISS": 0.82, "r²SCAN": 0.69}, {"member": "(0/-1)", "note": "Its own record has further notes.", "HSE06": 0.74, "DD-r²SCAN": 0.77, "HISS": 0.81, "r²SCAN": 0.69}, {"member": "(-1/-2)", "note": "Its own record has further notes.", "HSE06": 0.83, "DD-r²SCAN": 0.82, "HISS": 0.84}, {"member": "(-2/-3)", "note": "Its own record has further notes.", "HSE06": 1.25, "DD-r²SCAN": 1.29, "HISS": 1.3, "r²SCAN": 1.22}, {"member": "(-3/-4)", "note": "Its own record has further notes.", "HSE06": 1.14, "DD-r²SCAN": 1.23, "HISS": 1.26, "r²SCAN": 1.07}, {"member": "(-4/-5)", "note": "Its own record has further notes.", "HSE06": 0.78, "DD-r²SCAN": 0.82, "HISS": 0.84, "r²SCAN": 0.75}]}, {"quantity": "the classical barrier to capturing an electron, in eV, where the level is in the gap and the curves give one under 2.5", "methods_and_checks": ["DFT, in supercells of 120 to 224 sites, with the screened hybrid HSE06, r²SCAN with 1/ε∞ of exact exchange (DD-r²SCAN), the middle-range hybrid HISS and plain r²SCAN. Each has its own band edges and its own curves, along the line between the two charges' minima. A small v is a vacancy. These missed their lab check: half of 16 in HSE06 were 0.12 to 2.3 eV where the measured activation energy is under 0.09, so a high one doesn't show that the real capture is slow."], "members": [{"member": "(+1/0)", "note": "HSE06's is over 2.5."}, {"member": "(0/-1)", "note": "Its own record has further notes. r²SCAN's rests on an extended curve."}, {"member": "(-1/-2)", "note": "Its own record has further notes. HSE06's is 0.2 to 0.6, by where the extension begins. In HSE06 the range of the electron's barrier includes an extension from a point at which two orbitals seem to mix, which tends to be too high."}, {"member": "(-2/-3)", "note": "Its own record has further notes."}, {"member": "(-3/-4)", "note": "Its own record has further notes.", "HSE06": 0.01, "HISS": 0.05, "r²SCAN": 0.01}, {"member": "(-4/-5)", "note": "Its own record has further notes.", "HSE06": 0.08, "DD-r²SCAN": 0.0, "HISS": 0.05}]}, {"quantity": "the classical barrier to capturing a hole, in eV, where the level is in the gap and the curves give one under 2.5", "methods_and_checks": ["DFT, in supercells of 120 to 224 sites, with the screened hybrid HSE06, r²SCAN with 1/ε∞ of exact exchange (DD-r²SCAN), the middle-range hybrid HISS and plain r²SCAN. Each has its own band edges and its own curves, along the line between the two charges' minima. A small v is a vacancy. These missed their lab check: half of 16 in HSE06 were 0.12 to 2.3 eV where the measured activation energy is under 0.09, so a high one doesn't show that the real capture is slow."], "members": [{"member": "(+1/0)"}, {"member": "(0/-1)", "note": "Its own record has further notes. HSE06's, DD-r²SCAN's, HISS's and r²SCAN's rest on an extended curve."}, {"member": "(-1/-2)", "note": "Its own record has further notes. HSE06's is over 2.5."}, {"member": "(-2/-3)", "note": "Its own record has further notes. HSE06's is over 2.5."}, {"member": "(-3/-4)", "note": "Its own record has further notes. HSE06's is over 2.5."}, {"member": "(-4/-5)", "note": "Its own record has further notes. HSE06's is over 2.5."}]}]}